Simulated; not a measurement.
{"formula": "Ag2O3", "space_group": "Fdd2", "property": "point defect", "of": {"defect": "C on O's site", "site": ["O", "16b", 0.0173, 0.3323, 0.1199]}, "method": {"name": "HSE06 supercell at one k-point, with the atoms held where r²SCAN left them after a search in PBEsol, and corrected for its size", "program": "VASP 6.6.1, with our DFT code for the band gap and the permittivities, and pydefect 0.10.1 for the correction"}, "notes": ["VASP then ran HSE06 on six of the defect's structures and on the perfect cell, with the atoms held. Those are the states that were stable in r²SCAN or might become so, and the hybrid hasn't tested any other charge. The valence-band top is the perfect cell's highest level, moved by r²SCAN's step from its k-point to the true top, and the gap of 1.8 eV is HSE06's by our DFT code.", "Only the nearest neighbours are listed, so longer bonds may be left out.", "The remaining notes are on the crystal's structure and ground state.", "In our tests on oxides and fluorides of Cu or Ag that is beyond divalent, the gap in r²SCAN was typically 45 to 65% narrower than HSE06's, which may itself be too wide."], "caution": "Some of these results are doubtful; see the notes after them.", "structure": {"cell": {"a": 10.495, "b": 12.902, "c": 3.695}, "sites": [["Ag", "16b", 0.1175, 0.2035, 0], ["O", "8a", 0, 0, 0.0864], ["O", "16b", 0.0173, 0.3323, 0.1199]], "relaxed_in": "r²SCAN", "starting_structure": "a measured one from the Crystallography Open Database"}, "values": {"host_band_gap_eV": 1.75, "stable_charges": null, "transition_levels": [{"charges": "+2/+1", "above_valence_band_eV": 0.59, "below_conduction_band_eV": 1.17}, {"charges": "+1/-1", "above_valence_band_eV": null, "below_conduction_band_eV": null}]}, "ground_state": {"method": "r²SCAN", "program": "our DFT code", "energy_above_hull_meV_per_atom": 86, "magnetic_order": "none"}, "notes_on_the_results": {"notes": ["Charges from +4 to −2 were calculated, in a supercell of 80 atoms whose images lie 10.5 Å apart. There, at one mean-value k-point, away from Γ, VASP relaxed 30 defect structures with PBEsol, and then, with r²SCAN, the best at each charge that the defect held. A relaxation stops, often at its first step in the second functional, once it is predicted to gain under 4 meV more in the first or 8 meV in the second, and that gain is counted. One that runs out of steps may have up to 50 meV left. The size correction (after Kumagai and Oba) uses a static permittivity of 9.2 to 15.6 by axis. Of two sites it is on the one that is lowest at a charge of −2, by 2.85 eV in PBEsol. Its other charges were started only there, and on another site its levels may differ.", "The study in r²SCAN has these doubts. At a charge of +3 the last hole lies on the host, is repelled by the defect, and is bound by less than the valence-band top moves from r²SCAN to HSE06, so that charge isn't counted. The closed shell at a charge of 0 came out unstable beside a stable open one, from whose structure it wasn't started. So a lower form or spin of it may have been missed, and its energy and levels aren't settled. That charge may be the lowest in mid-gap, so the energy there isn't settled. Whether a charge more positive than +2 is stable isn't known, since that turns on an energy that this method can't give. The hybrid ran only on its structures, so a level beside a charge of 0 isn't settled here either.", "A charge of +3 isn't counted, since in r²SCAN the last carrier at +3 lies on the host, and is repelled by the defect.", "As the Fermi level rises through the gap, the defect's charge seems to go from +3 to +2, then +1, then −1. (+3/+2) isn't settled, and came out 0.29 eV above the valence-band top and 1.46 eV below the conduction-band bottom. (+2/+1) lies 0.59 eV above the valence-band top and 1.17 eV below the conduction-band bottom. (+1/−1) isn't settled: at a charge of 0, a further electron may well be held like the one before it, but this method can't show by how much. Whatever that state's energy, the charges +1 and −1 cross 1.37 eV above the valence-band top and 0.39 eV below the conduction-band bottom, so the donor level is at least that deep. The charge of −1 may not be stable at all, since the state at a charge of 0 may lie lower.", "Counting from the valence-band top, the study from r²SCAN's energies, in the same gap, has (+3/+2) at 0.52 eV; (+2/+1) at 1.12 eV; (+1/−1) at 1.41 eV. Not all of that study's levels are settled.", "At a charge of −1, with one unpaired electron and 61% of the atoms' spin on one Ag and one O, it has 1 O at 1.24 Å and 3 Ag at 2.03 to 2.19 Å, where O had 3 Ag at 2.02 to 2.05 Å, and lies 0.9 Å off the site, and one O atom has moved 1.0 Å towards the defect's site. At a charge of +1, with one unpaired electron and 60% of the atoms' spin on one Ag and one O, it has 1 O at 1.20 Å and 2 Ag at 1.98 to 2.06 Å, where O had 3 Ag at 2.02 to 2.05 Å (of which 1 Ag is now 3.97 Å away), and lies 1.9 Å off the site, and one Ag atom has moved 1.0 Å off its site. At a charge of +2, it has 1 O at 1.21 Å and 2 Ag at 1.97 to 2.05 Å, where O had 3 Ag at 2.02 to 2.05 Å (of which 1 Ag is now 3.96 Å away), and lies 1.9 Å off the site, and one Ag atom has moved 1.0 Å off its site. At a charge of +3, with one unpaired electron and 32% of the atoms' spin on one O, it has 1 O at 1.18 Å and 2 Ag at 2.06 to 2.11 Å, where O had 3 Ag at 2.02 to 2.05 Å (of which 1 Ag is now 3.94 Å away), and lies 1.9 Å off the site, and 2 Ag atoms have moved 0.8 to 1.0 Å off their sites.", "At a charge of +1, HSE06 leaves a force of 2.1 eV/Å, net of any in the perfect cell, on an atom, so that state might gain up to some tenths of an eV by relaxing.", "That near the valence-band top, and at so high a charge, (+3/+2) may not lie in the gap at all, given the error of the correction for the cell's size. Not every starting structure settled in the search for a distortion that traps an electron at a charge of +2, so a lower state at a charge of +1 may have been missed.", "These further numbers aren't settled. By HSE06's own states, at +3, +2, +1, 0, −1 and −2, (+1/0) lies 0.11 eV inside the conduction band."], "on_the_method": {"known_error": "Only two deep acceptors' levels were checked, which were 0.06 and 0.13 eV deeper than measured."}}, "run_times": {"this_property": ["Our DFT code, r²SCAN single point (10 atoms, 81 k-points): 11 s on 4 vCPUs (AMD EPYC).", "Our DFT code, HSE06 single point with band energies (10 atoms, 192 k-points, bands at 5 k-points): 1.9 min on 16 vCPUs (AMD EPYC).", "Our DFT code, r²SCAN single point with band energies (10 atoms, 192 k-points, bands at 4 k-points): 13 s on 4 vCPUs (AMD EPYC).", "Our DFT code, r²SCAN DFPT Γ-point phonons, permittivity and Born charges with their ground state (10 atoms, 192 k-points, further k-points of its own for the field's response): 2.8 min on 4 vCPUs (Intel Xeon Platinum 8488C).", "pydefect, finite-size charge corrections, 36 runs: 2 to 3 s each on 4 vCPUs, summing to 77 s.", "Its runs, timed or not, include those on the perfect crystal, and the semilocal search for the defect's structures."]}}